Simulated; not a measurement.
{"formula": "LaAu3In", "space_group": "Cmcm", "property": "optical response and colour of a metal", "method": {"name": "r²SCAN", "program": "dft", "known_error": "In our tests on 21 metals, its reflectance near 633 nm missed the measured one by 4 percentage points in the median, but by 19 to 28 in copper, TiN and AuAl₂, and in an earlier test by 38 in VN."}, "notes": ["The spectrum is that of independent particles, without local fields or spin–orbit coupling. The free electrons' damping isn't calculated, but taken as 0.1 eV. The transitions between bands are smeared by 0.1 eV, and their lifetimes, which would smooth peaks and dips, are left out.", "A reflectance is a flat surface's at normal incidence, and the colour is that of its mirror reflection in daylight. They and ε are means over polarisations. The film is free-standing and has that mean ε, and the sunlight is AM1.5G. The sphere is far smaller than the wavelength, and a value for a range is a mean over photon energy.", "r²SCAN puts the filled d bands of Au too high, so any transitions from them begin too low, in a true metal by some tenths of an eV. r²SCAN misplaces the f levels of La, so the transitions from or to them are unreliable.", "The lowest plasmon is taken as the first energy at which ε₁ rises through zero with an ε₂ under 2, or under 5 if that zero is sharp. The strongest peak of energy loss can lie far higher. Over 8 eV ε₁ often grazes zero, so the plasmon can be many eV wide, and another zero could have counted. Its energy hasn't been tested against measurement."], "structure": {"cell": {"a": 3.811, "b": 27.567, "c": 4.422}, "sites": [["La", "4c", 0, 0.0788, 0.25], ["Au", "4c", 0, 0.3715, 0.25], ["Au", "4c", 0, 0.4709, 0.25], ["Au", "4c", 0, 0.6921, 0.25], ["In", "4c", 0, 0.7918, 0.25]], "relaxed_in": "r²SCAN", "starting_structure": "a calculated one from the Alexandria database"}, "values": {"unscreened_plasma_energy_of_free_electrons_eV": 4.76, "least_unscreened_plasma_energy_over_polarisations_eV": 4.37, "polarisation_of_plasmon_and_onset": "along c", "lowest_plasmon_eV": 11.43, "interband_onset_eV": null, "reflectance_percent": {"450 nm": 56, "550 nm": 62, "633 nm": 69, "650 nm": 70}, "permittivity_at_633_nm": {"ε1": -12, "ε2": 15}, "interband_ε2": {"0.5 eV": 112, "0.75 eV": 50, "1 eV": 33, "1.25 eV": 26, "1.5 eV": 23, "2 eV": 14, "3 eV": 6.8, "5 eV": 6.1}, "plasmonic_quality_−ε1/ε2_at_633_nm": 0.8, "colour_CIELAB": {"L*": 84, "a*": 2, "b*": 6, "C*": 6}, "sunlight_absorbed_by_an_opaque_piece_percent": 32, "daylight_through_a_10_nm_film_percent": 31, "width_of_hyperbolic_range_eV": 0.0, "absorption_of_a_small_sphere_in_water_um2_per_um3": {"400 to 700 nm": 25, "700 to 1350 nm": 4.3}, "mean_interband_ε2_from_800_to_2500_nm": 42}, "ground_state": {"method": "r²SCAN", "program": "dft", "energy_above_hull_meV_per_atom": 57, "magnetic_order": "none"}, "notes_on_the_results": {"notes": ["The free electrons' plasma energy is 4.76 eV (4.6 along a, 4.4 along b and 5.3 along c). The plasmon is given for light polarised along c, where the crystal conducts best. That polarisation's ε₁ first rises through zero at 4.90 eV, but with an ε₂ of 6.0 that is too damped to count as a plasmon. The lowest zero that is sharp, or has little loss, is the plasmon at 11.43 eV.", "For light polarised along c, the ε₂ of the transitions between bands is already over 1 at 0.3 eV, the lowest energy that is looked at, so no onset is given. A clear window, in which it stays under 1 just above the plasmon, is looked for only where the plasmon lies under 5 eV.", "At 633 nm, depending on the polarisation, it reflects 68% along a, 67% along b and 73% along c, a contrast of 6 points.", "The absorption of a small sphere of it in water has no strong, clear peak between 0.5 and 5 eV, but rises to 73 μm² per μm³ by 5 eV. The sphere's plasmon needs ε₁ near −3.5 and a small ε₂.", "From 3.45 eV to 4.29 eV, ε₁ is negative for one polarisation and positive for another, and that is the widest of several such stretches. But to count as hyperbolic it has to be larger in size than ε₂ in both, and no such range is 0.05 eV wide. Within that stretch it comes nearest at 4.12 eV, where ε is 0.82 + 7.1i along a, −1.9 + 8.1i along b and −1.3 + 7.2i along c."]}, "run_times": {"this_property": ["r²SCAN single point with independent-particle optics (10 atoms, 384 k-points, 192-point k-mesh for the optics, 176 bands, k·p interpolation between the k-points): 3.7 min on 4 vCPUs (Intel Xeon)."]}}